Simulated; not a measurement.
{"formula": "RbNpBr6", "space_group": "C2/m", "property": "Mössbauer parameters", "of": {"nucleus": "237Np"}, "method": {"name": "r²SCAN+rVV10", "program": "dft", "known_error": "In our tests its isomer shifts missed 6 measured ones by 6 mm/s on average, of a range of 92."}, "notes": ["The parameters are for atoms at rest. They are calculated with harder PAW data than usual. Velocities are for the γ ray of 59.54 keV. The coupling is eQVzz, for the ground level's tabulated quadrupole moment Q of +3886 mb (Stone, IAEA, INDC(NDS)-0833, 2021).", "The isomer shift is against NpAl₂, from the density at the nucleus by a straight line that is fitted to the measured shifts of 6 sites. So few sites, of which only one is in a metal, make the known error itself unsure. The one of Np(VI) was missed by 16 mm/s when it was left out of the fit. We haven't compared this nucleus's calculated couplings with measured ones.", "Spin–orbit coupling is left out, which can move the gradients at and beside Np. In our tests it moved some heavy elements' by next to nothing, and Bi's in Bi₂Se₃ by over half.", "The gradients are those of the magnetic state, whose order, uneven filling of the orbitals or slight distortion can give a site a gradient or an asymmetry that the structure's symmetry forbids.", "The remaining notes are on the crystal's structure and ground state.", "A partly filled 5f shell has several states in r²SCAN, and a calculation can end in one that is up to 0.1 eV per atom above the lowest, with another gap and another ranking of the magnetic orders.", "The ground state's moments on neptunium are the spins alone, without the orbital moments that spin–orbit coupling brings. The real moments on neptunium, and their order, may be quite different, or they may vanish.", "r²SCAN puts the filled 5f levels of neptunium too high and the empty ones too low, so the real gap may be much wider than r²SCAN's, as it was by 1.5 to 2 eV in our tests of three dioxides.", "r²SCAN+rVV10 can choose the wrong magnetic order, or give one to a crystal that really has none."], "caution": "The crystal's structure or ground state is in some doubt; see the notes after the results.", "structure": {"cell": {"a": 8.609, "b": 10.35, "c": 6.68, "beta": 105.29}, "sites": [["Rb", "2a", 0, 0, 0], ["Np", "2d", 0, 0.5, 0.5], ["Br", "4i", 0.2118, 0, 0.5814], ["Br", "8j", 0.1096, 0.3192, 0.7889]], "relaxed_in": "r²SCAN+rVV10", "starting_structure": "a calculated one from the Alexandria database"}, "values": {"sites": {"Np": {"isomer_shift_mm_per_s": -19, "quadrupole_coupling_mm_per_s": null}}}, "ground_state": {"method": "r²SCAN+rVV10", "program": "dft", "energy_above_hull_meV_per_atom": 48, "magnetic_order": "antiferromagnetic"}, "notes_on_the_results": {"notes": ["At Np the calculation gives a quadrupole coupling eQVzz of +24.04 mm/s, from Vzz = +12.3 along b and η = 0.91, with Vzz in 10²¹ V/m².", "No quadrupole coupling is given as a value, since the f shell may be partly filled, and this calculation can't be relied on for which of its orbitals are filled.", "No hyperfine field is given, since at Np it usually comes mostly from the 5f electrons' orbital moment, which needs spin–orbit coupling.", "The remaining notes are on the crystal's structure and ground state.", "The crystal's structure is within 0.1 Å of space group R-3m.", "The crystal's strongest bonds, judged by their lengths, formed layers before its relaxation, and now form a three-dimensional network."]}, "run_times": {"this_property": ["r²SCAN+rVV10 single point with electric field gradients (16 atoms, 72 k-points, spin-polarised, 800 eV cutoff): 4.2 min on 16 vCPUs (Intel Xeon)."]}}